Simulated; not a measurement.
{"formula": "La2AuAlSe5", "space_group": "Cmc2_1", "property": "relaxed structure and formation energy", "method": {"name": "r²SCAN+rVV10", "program": "dft"}, "notes": ["A learned potential took the relaxation's first steps, and DFT finished it. No distortion of lower symmetry was looked for, except any that an order of spins or orbitals brings, so the crystal may be unstable against one.", "The values with spin–orbit coupling rest on a further run, with no atom moved. All the others leave it out.", "The hull is built from a list of measured and predicted phases of these elements, in the same method. Most of those were relaxed by a learned potential and then loosely by DFT, which in a few left the potential's cell as it was.", "In our tests the cohesive energies of 22 transition metals missed by 0.4 eV per atom on average, and a compound carries its elements' errors in proportion.", "A label such as La1 counts that element's sites, in the structure's order.", "Our list of phases has no other structure of this formula, so none was compared.", "The gap in r²SCAN+rVV10 is typically 20 to 30% too narrow, by our tests."], "structure": {"cell": {"a": 4.195, "b": 18.317, "c": 11.651}, "sites": [["La", "4a", 0, 0.1166, 0], ["La", "4a", 0, 0.1137, 0.3838], ["Au", "4a", 0, 0.2492, 0.5919], ["Al", "4a", 0, 0.4095, 0.2142], ["Se", "4a", 0, 0.0371, 0.6354], ["Se", "4a", 0, 0.307, 0.3454], ["Se", "4a", 0, 0.3215, 0.0412], ["Se", "4a", 0, 0.3683, 0.6924], ["Se", "4a", 0, 0.4897, 0.3945]], "relaxed_in": "r²SCAN+rVV10", "before_relaxation": {"source": "a calculated one from the Alexandria database", "space_group": "Cmc2_1", "cell": {"a": 4.198, "b": 18.893, "c": 11.711}, "sites": [["La", "4a", 0, 0.1114, 0], ["La", "4a", 0, 0.1131, 0.3854], ["Au", "4a", 0, 0.2517, 0.5862], ["Al", "4a", 0, 0.4112, 0.2139], ["Se", "4a", 0, 0.0374, 0.6315], ["Se", "4a", 0, 0.3135, 0.349], ["Se", "4a", 0, 0.323, 0.0424], ["Se", "4a", 0, 0.3677, 0.6919], ["Se", "4a", 0, 0.4925, 0.3928]]}}, "values": {"formation_energy_eV_per_atom": -1.545, "energy_above_hull_meV_per_atom": 80, "cohesive_energy_eV_per_atom": 4.83, "band_gap_eV": 1.41, "gap_is_direct": false, "least_direct_gap_eV": 1.45, "density_g_per_cm3": 6.65, "volume_Å3_per_atom": 24.87, "magnetic_order": "none", "formation_energy_with_spin_orbit_eV_per_atom": -1.541, "band_gap_with_spin_orbit_eV": 1.37, "least_direct_gap_with_spin_orbit_eV": 1.38, "dimensions_of_bonding": 3, "is_polar": true, "nearest_neighbours_Å": {"Al–Se": 2.42, "Au–Se": 2.48, "La–Se": 3.03}, "neighbours": {"La1": "7 Se at 3.08 to 3.23 Å and 2 Au at 3.41 Å [1 more Se at 3.78 Å]", "La2": "8 Se at 3.03 to 3.57 Å and 1 Au at 3.47 Å [1 more Se at 4.00 Å]", "Au": "4 Se (1 at 2.48, 2 at 2.53 and 1 at 3.06 Å) and 3 La (2 at 3.41 and 1 at 3.47 Å) [AuSe₃ trigonal plane]", "Al": "5 Se at 2.42 to 2.58 Å [AlSe₅ trigonal bipyramid]", "Se1": "2 Al at 2.49 Å (115° apart) and 2 La at 3.23 and 3.25 Å", "Se2": "1 Al at 2.42 Å, 1 Au at 3.06 Å and 3 La (2 at 3.10 and 1 at 3.57 Å)", "Se3": "2 Au at 2.53 Å, 1 Al at 2.58 Å and 2 La at 3.03 Å", "Se4": "1 Au at 2.48 Å and 4 La at 3.08 Å", "Se5": "1 Al at 2.56 Å and 4 La (2 at 3.10 and 2 at 3.11 Å)"}, "shortest_distances_of_other_pairs_Å": {"Au–Al": 3.86, "La–Al": 3.96}, "lowest_mixture_of_other_formulas": [{"formula": "La9Al5Se21", "space_group": "R3", "share_of_atoms": 0.432, "formation_energy_eV_per_atom": -1.901, "structure_is_from": "the Materials Project"}, {"formula": "LaSe2", "space_group": "P2_1/c", "share_of_atoms": 0.333, "formation_energy_eV_per_atom": -2.043, "structure_is_from": "the Materials Project"}, {"formula": "Al2Se3", "space_group": "Pnma", "share_of_atoms": 0.123, "formation_energy_eV_per_atom": -0.996, "structure_is_by_analogy": true}, {"formula": "Au", "share_of_atoms": 0.111}], "energy_above_that_mixture_meV_per_atom": 80}, "notes_on_the_results": {"notes": ["Through its 7 Se, La1 shares faces with 3 La, edges with 1 La, 2 Au and 2 Al, and corners with 6 La and 2 Al. Through its 8 Se, La2 shares faces with 3 La and 1 Au, edges with 1 La and 2 Al, and corners with 6 La, 4 Au and 3 Al. Through its 4 Se, Au shares a face with 1 La, edges with 2 La, and corners with 4 La, 2 Au (Au–Se–Au 112°) and 3 Al. Through its 5 Se, Al shares edges with 4 La, and corners with 5 La, 3 Au and 2 Al (Al–Se–Al 115°).", "The formation energy is relative to double hcp La, fcc Au, fcc Al and trigonal Se.", "The Al₂Se₃ in the mixture lies 5 meV per atom below a measured form, which is in space group Cc (COD 2310488).", "No moments survive from a start with parallel spins.", "The band gap is indirect, from a point near k = (0.11, 0, 0.01) to Γ. At their nearest, the two edges' k-points lie 0.16 Å⁻¹ apart. The least direct gap lies at Γ. Here k is in the reciprocal axes of the conventional cell."], "on_the_method": {"known_error": "On compounds with a large volume per atom in our tests, it missed measured formation enthalpies by 0.06 eV per atom and volumes by 1.7% on average. Its competing phases and elements may have used any of our builds. Put on one zero, their energies agreed within 0.13 meV per atom in nine of ten, but about one magnetic run in fifty ended in another state."}}, "run_times": {"relaxation_and_ground_state": ["The learned potential PET-MAD, first guess at the structure, which DFT may not use (18 atoms): 10 s on 4 vCPUs (AMD EPYC).", "r²SCAN+rVV10 single point, 2 runs (18 atoms, 20 k-points): 17 s and 38 s (spin-polarised) on 4 vCPUs (AMD EPYC).", "r²SCAN+rVV10 single point (18 atoms, 80 k-points): 16 s on 16 vCPUs (AMD EPYC).", "r²SCAN+rVV10 relaxation (18 atoms, 20 k-points, 8 steps): 19 s on 16 vCPUs (AMD EPYC).", "r²SCAN+rVV10 single point with band energies, 3 runs (18 atoms, 24 k-points): from 10 s (bands at 14 k-points) to 22 s (bands at 49 k-points) on 16 vCPUs (AMD EPYC), summing to 47 s.", "r²SCAN+rVV10+SOC single point with band energies (18 atoms, 20 k-points, bands at 12 k-points): 38 s on 16 vCPUs (AMD EPYC).", "Together these used 36 vCPU-minutes."]}}